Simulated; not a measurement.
{"formula": "Ca2LaVN4", "space_group": "Pmn2_1", "property": "band gap under pressure", "method": {"name": "r²SCAN, from cells of slightly less and more volume with the shape and atoms relaxed, at 0 K", "program": "dft", "known_error": "In our tests of r²SCAN on nine mostly stiff crystals without moments, the gap's dE/d ln V was on average 1.0 eV from the measured one and its dE/dP 7 meV per GPa, though a soft crystal's error per GPa can be many times that."}, "notes": ["The remaining notes are on the crystal's structure and ground state.", "The gap in r²SCAN is typically 20 to 30% too narrow, by our tests."], "caution": "Some of these results are doubtful; see the notes after them.", "structure": {"cell": {"a": 7.384, "b": 6.689, "c": 5.369}, "sites": [["Ca", "4b", 0.2435, 0.1618, 0], ["La", "2a", 0, 0.3708, 0.498], ["V", "2a", 0, 0.6851, 0.0347], ["N", "2a", 0, 0.4117, 0.979], ["N", "2a", 0, 0.6952, 0.3654], ["N", "4b", 0.2119, 0.8107, 0.9446]], "relaxed_in": "r²SCAN", "starting_structure": "a calculated one from the Alexandria database"}, "values": {"gap_slope_with_pressure_meV_per_GPa": 7.0, "gap_slope_with_log_volume_eV": -0.71, "least_direct_gap_slope_with_log_volume_eV": -0.71, "hydrostatic_bulk_modulus_GPa": 100}, "ground_state": {"method": "r²SCAN", "program": "dft", "energy_above_hull_meV_per_atom": 54, "band_gap_eV": 2.12, "magnetic_order": "none"}, "notes_on_the_results": {"notes": ["With 2% less and more volume (steps of 0.02 in ln V), and the shape and atoms relaxed, the pressure changes by +2.08 and −1.93 GPa, which is a bulk modulus of 100 GPa. Each 1% of volume changes a by 0.23%, b by 0.16% and c by 0.61%.", "The r²SCAN gap changes by +16 meV when squeezed and by −12 meV when stretched, so dE/d ln V is −0.71 eV and dE/dP is 7.0 meV per GPa.", "The gap stays direct, so the least direct gap has nearly the same slope.", "Its elastic constants didn't settle whether the structure is mechanically stable, and these results are for it with its symmetry kept.", "A slope of under 1 eV in the volume is within the method's error, so even its sign is unsure."]}, "run_times": {"this_property": ["r²SCAN relaxation in a fixed cell, 6 runs (16 atoms, 160 k-points): from 17 s (3 steps) to 31 s (6 steps) on 16 vCPUs (AMD EPYC), summing to 2.5 min.", "r²SCAN single point with band energies, 2 runs (16 atoms, 54 k-points, bands at 47 k-points): 11 to 12 s each on 16 vCPUs (AMD EPYC).", "r²SCAN single point with band energies (16 atoms, 36 k-points, bands at 47 k-points): 25 s on 4 vCPUs (AMD EPYC).", "Together these used 47 vCPU-minutes."]}}